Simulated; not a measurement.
{"formula": "SrAg2Sn2", "space_group": "I4/mmm", "property": "orbital make-up of the electronic states", "method": {"name": "r²SCAN, with Löwdin's projections of the states", "program": "our DFT code", "known_error": "In our tests on 61 crystals, our DFT code and VASP agreed within 0.05 eV on a centre and 1 point on a share nine times in ten, but another choice of orbitals often changes a share by 10 to 60% of itself, and typically moves a centre by 0.1 eV, or by 0.3 for an early metal's d and 0.7 for a metal's p."}, "notes": ["Our DFT code projects the states on free atoms' orbitals, made orthogonal by Löwdin's method, and our own script averages over energy, so counts and shares are approximate.", "A shell's centre is the mean energy of the middle 80% of its filled states, over all its element's atoms, and its marks are the means around their 10% and 90% points. Its count includes its share of the bonds, so a formally empty shell has one too.", "Energies are from the Fermi level, and states are counted down to −12 eV, or −17 for Sn 5s and Sn 5p. A shell may have gaps between its marks, so its centre is a mean and needn't be a level. Weight in a distant band can pull a mark far out, and the centre too.", "Densities of states are of both spins, and are converged to about 5%, except beside narrow peaks and in dips. Those at the Fermi level are averaged over about 0.1 eV, so beside a steep edge they take in its tail.", "The rest of the states lies in shells that aren't named, such as most elements' outer s, or in no orbital, as between the atoms. Most metals' empty p shells aren't projected on, so their neighbours' counts and shares take in part of that weight.", "The empty d shell of Sr is projected on for the shares, and not for the counts.", "The d shell of Sr is wide enough to take in part of the neighbours' states, so its weight at the Fermi level can be too high.", "These states are calculated without spin–orbit coupling, which would split Sn 5p.", "The remaining notes are on the crystal's structure and ground state.", "A crystal with this formula and space group has been made, but this one began from another, predicted structure, and needn't have the same arrangement of atoms."], "values": {"filled_shells": {"Ag 4d": {"electrons_per_atom": 9.8, "centre_eV": -5.05, "lower_mark_eV": -5.8, "upper_mark_eV": -4.0}, "Sn 5s": {"electrons_per_atom": 1.6, "centre_eV": -7.09, "lower_mark_eV": -9.7, "upper_mark_eV": -2.0}, "Sn 5p": {"electrons_per_atom": 3.0, "centre_eV": -2.78, "lower_mark_eV": -6.7, "upper_mark_eV": -0.5}}, "states_at_the_fermi_level_per_eV_per_atom": 0.4, "mean_states_per_eV_per_atom_in_ranges_from_the_fermi_level": {"−1.5 to 0 eV": 0.47, "−0.3 to 0 eV": 0.41, "0 to 0.3 eV": 0.41, "0 to 1.5 eV": 0.33}, "shares_at_the_fermi_level_percent": {"Sn 5p": 48, "Sr 4d": 21, "Sn 5s": 8, "Ag 4d": 6, "the rest": 17}, "states_at_the_fermi_level_per_eV_per_atom_of_its_element": {"Sr 4d": 0.42, "Ag 4d": 0.057, "Sn 5s": 0.08, "Sn 5p": 0.47}}, "structure": {"cell": {"a": 4.625, "c": 12.071}, "sites": [["Sr", "2a", 0, 0, 0], ["Ag", "4e", 0, 0, 0.3884], ["Sn", "4d", 0, 0.5, 0.25]], "relaxed_in": "r²SCAN", "starting_structure": "a calculated one from the Alexandria database"}, "ground_state": {"method": "r²SCAN", "program": "our DFT code", "energy_above_hull_meV_per_atom": 95, "magnetic_order": "none"}, "notes_on_the_results": {"notes": ["Within 1.5 eV of the Fermi level the density of states, per eV and atom and averaged over about 0.1 eV, is highest (0.56) at −1.35 eV. It stays above half of that from −2.33 to +0.72 eV, which reaches beyond those 1.5 eV. Within 1.5 eV of the Fermi level it is lowest (0.23) at the upper end of that range.", "The remaining notes are on the crystal's structure and ground state.", "The crystal lies 95 meV per atom above another structure of this formula, a measured one (COD 7209363) in space group I4/mmm too but with its atoms arranged differently."]}, "run_times": {"this_property": ["Our DFT code, r²SCAN single point with density of states, 2 runs (5 atoms, 8×8×8 k-mesh, 15×15×15 k-mesh for the density of states): 22 to 54 s each on 4 vCPUs.", "Of these, the runs added for the analysis of the shells (methods run: r²SCAN) used 88 vCPU-seconds.", "Of these, the runs added for the analysis of the Fermi level (methods run: r²SCAN) used 3.6 vCPU-minutes.", "A calculation may also rest on runs that weren't added for it."]}}